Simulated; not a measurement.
{"formula": "Cu2PtGa", "space_group": "P4/mmm", "property": "relaxed structure and formation energy", "method": {"name": "r²SCAN", "program": "our DFT code", "known_error": "On alloys and other crystals with few anions or none in our tests, it missed measured formation enthalpies by 0.05 eV per atom and volumes by 1.5% on average. Its competing phases and elements may have used one too. Put on one zero, their energies agreed within 0.13 meV per atom in nine of ten, but about one magnetic run in fifty ended in another state."}, "notes": ["A learned potential took the relaxation's first steps, and DFT finished it. No distortion of lower symmetry was looked for, except any that an order of spins or orbitals brings, so the crystal may be unstable against one.", "The values with spin–orbit coupling rest on a further run, with no atom moved. All the others leave it out. In our tests on six compounds, our DFT code and VASP differed by 0.01 eV per atom on average in the coupling's effect on the formation energy.", "The hull is built from a list of measured and predicted phases of these elements, in the same method. Most of those were relaxed by a learned potential and then loosely by DFT, which in a few left the potential's cell as it was.", "In our tests the cohesive energies of 22 transition metals missed by 0.4 eV per atom on average, and a compound carries its elements' errors in proportion.", "The states at the Fermi level are averaged over about 0.1 eV.", "The formation energy is relative to fcc Cu, fcc Pt and α-Ga."], "values": {"formation_energy_eV_per_atom": -0.335, "energy_above_hull_meV_per_atom": 19, "cohesive_energy_eV_per_atom": 4.41, "band_gap_eV": 0.0, "states_at_fermi_level_per_eV_per_atom": 0.42, "unenhanced_sommerfeld_coefficient_mJ_per_K2_per_mol_of_atoms": 0.98, "density_g_per_cm3": 12.38, "volume_Å3_per_atom": 13.14, "magnetic_order": "none", "formation_energy_with_spin_orbit_eV_per_atom": -0.321, "band_gap_with_spin_orbit_eV": 0.0, "states_at_fermi_level_with_spin_orbit_per_eV_per_atom": 0.42, "dimensions_of_bonding": 3, "is_polar": false, "nearest_neighbours_Å": {"Cu–Cu": 2.62, "Pt–Ga": 2.62}, "neighbours": {"Cu": "4 Cu at 2.62 Å, 4 Pt at 2.67 Å and 4 Ga at 2.67 Å [cuboctahedron]", "Pt": "4 Ga at 2.62 Å and 8 Cu at 2.67 Å [cuboctahedron]", "Ga": "4 Pt at 2.62 Å and 8 Cu at 2.67 Å [cuboctahedron]"}, "shortest_distances_of_other_pairs_Å": {"Pt–Pt": 3.7, "Ga–Ga": 3.7}, "lowest_mixture_of_other_formulas": [{"formula": "PtGa", "space_group": "P6_3/mmc", "share_of_atoms": 0.5, "formation_energy_eV_per_atom": -0.708, "structure_is_from": "Alexandria"}, {"formula": "Cu", "share_of_atoms": 0.5}], "energy_above_that_mixture_meV_per_atom": 19}, "structure": {"cell": {"a": 3.701, "c": 3.836}, "sites": [["Cu", "2e", 0, 0.5, 0.5], ["Pt", "1a", 0, 0, 0], ["Ga", "1c", 0.5, 0.5, 0]], "relaxed_in": "r²SCAN", "before_relaxation": {"source": "a calculated one from the Alexandria database", "space_group": "P4/mmm", "cell": {"a": 3.742, "c": 3.885}, "sites": [["Cu", "2e", 0, 0.5, 0.5], ["Pt", "1a", 0, 0, 0], ["Ga", "1c", 0.5, 0.5, 0]]}}, "notes_on_the_results": {"notes": ["Another structure of this formula, one from Alexandria in space group I-4m2, lies 5 meV per atom below the crystal, which counts as a tie, and has nearly the same volume.", "The relaxed crystal is itself among the listed phases, one from Alexandria.", "No lower state came from starting with parallel or opposed spins."]}, "run_times": {"relaxation_and_ground_state": ["The learned potential PET-MAD, first guess at the structure, which DFT may not use (4 atoms): 13 s on 4 vCPUs (AMD EPYC).", "Our DFT code, r²SCAN single point, 11 runs: from 5 s (4 atoms, 588 k-points, light settings) to 15 s (8 atoms, 320 k-points, spin-polarised, light settings) on 4 vCPUs (AMD EPYC), summing to 91 s.", "Our DFT code, r²SCAN relaxation (4 atoms, 686 k-points, 6 steps): 11 s on 4 vCPUs (AMD EPYC).", "Our DFT code, r²SCAN relaxation (4 atoms, 3,888 k-points, 6 steps): 10 s on 16 vCPUs (AMD EPYC).", "Our DFT code, r²SCAN single point with band energies (4 atoms, 810 k-points, bands at 356 k-points): 11 s on 4 vCPUs (AMD EPYC).", "Our DFT code, r²SCAN single point with density of states (4 atoms, 2,662 k-points): 12 s on 4 vCPUs (AMD EPYC).", "Our DFT code, r²SCAN+SOC single point with density of states (4 atoms, 2,662 k-points): 14 s on 16 vCPUs (AMD EPYC).", "Together these used 16 vCPU-minutes."]}}